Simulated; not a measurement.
{"formula": "C11H15ClN4", "space_group": "P2_1", "property": "refractive index and optical absorption", "method": {"name": "r²SCAN+rVV10 by independent particles, moved to HSE06's gap, without excitons, local fields, phonons or spin–orbit coupling", "program": "dft", "known_error": "In our tests on three crystals of molecules or rare-gas atoms the refractive index was 6 to 9% too high, partly because their relaxed cells are denser than the measured ones."}, "notes": ["The onsets rest on HSE06's gap, which is too narrow in such crystals, and leave out excitons, which lower a real edge and so take back much of that error, or reverse it. In our two tests, that gap lay 0.3 and 0.4 eV above the measured edge of absorption.", "Coordinates of k are in the reciprocal axes of the conventional cell.", "The remaining notes are on the crystal's structure and ground state.", "In a crystal of molecules, the gap in r²SCAN+rVV10 was typically 35 to 45% narrower than by G₀W₀ in our tests."], "structure": {"cell": {"a": 5.146, "b": 11.318, "c": 10.232, "beta": 98.73}, "sites": [["C", "2a", -0.0082, 0, 0.3758], ["C", "2a", 0.0128, 0.5546, 0.1697], ["C", "2a", 0.0106, 0.8478, 0.9255], ["C", "2a", 0.0505, 0.4396, 0.8595], ["C", "2a", 0.0368, 0.1327, 0.3737], ["C", "2a", 0.1086, 0.1376, 0.7505], ["C", "2a", 0.1304, 0.9354, 0.8391], ["C", "2a", 0.3043, 0.8289, 0.1443], ["C", "2a", 0.3012, 0.8711, 0.2685], ["C", "2a", 0.331, 0.1621, 0.3909], ["C", "2a", 0.3796, 0.2881, 0.3974], ["H", "2a", -0.0048, 0.0934, 0.9288], ["H", "2a", 0.0494, 0.6716, 0.5451], ["H", "2a", 0.0658, 0.669, 0.719], ["H", "2a", 0.0845, 0.7594, 0.9106], ["H", "2a", 0.0988, 0.9602, 0.4652], ["H", "2a", 0.1191, 0.8973, 0.7404], ["H", "2a", 0.2034, 0.3453, 0.0967], ["H", "2a", 0.2163, 0.4807, 0.6273], ["H", "2a", 0.2192, 0.5438, 0.2136], ["H", "2a", 0.2311, 0.4884, 0.8925], ["H", "2a", 0.338, 0.9488, 0.8778], ["H", "2a", 0.4164, 0.1289, 0.3057], ["H", "2a", 0.4323, 0.1222, 0.4822], ["H", "2a", 0.4363, 0.7698, 0.1035], ["H", "2a", 0.4316, 0.8555, 0.3592], ["N", "2a", 0.0828, 0.8722, 0.0668], ["N", "2a", 0.0796, 0.9397, 0.2637], ["N", "2a", 0.2077, 0.2017, 0.6853], ["N", "2a", 0.4176, 0.3888, 0.4025], ["Cl", "2a", 0.4725, 0.1365, 0.075]], "relaxed_in": "r²SCAN+rVV10", "starting_structure": "a measured one from the Crystallography Open Database"}, "values": {"refractive_index_at_long_wavelengths": 1.65, "electronic_permittivity": 2.73, "refractive_index_at_589_nm": 1.67, "refractive_index_at_589_nm_by_polarisation": {"nearly perpendicular to the bc plane": 1.64, "at 5° from c": 1.69, "along b": 1.69}, "birefringence_at_long_wavelengths": 0.046, "birefringence_at_589_nm": 0.047, "abbe_number": 44, "onset_of_direct_absorption_at_1_per_μm_eV": 5.42, "onset_above_band_gap_eV": 0.0, "onset_of_direct_absorption_at_10_per_μm_eV": 5.98, "direct_absorption_at_589_nm_per_μm": 0, "efficiency_of_an_ideal_solar_cell_0.5_μm_thick_by_direct_absorption_percent": 0.0}, "ground_state": {"method": "r²SCAN+rVV10", "program": "dft", "energy_above_hull_meV_per_atom": 210, "magnetic_order": "none"}, "notes_on_the_results": {"notes": ["Every transition is moved up by 0.99 eV, which makes the least direct gap 5.42 eV, as in HSE06. That is also its band gap.", "The transition across r²SCAN+rVV10's least direct gap, at the zone-boundary point k = (0.5, 0, 0), is weak: its Kane energy 2|p|²/m is 0.45 eV, as a mean over polarisations. That is summed over the 2 transitions within about 0.03 eV of the lowest. The first transition at that point whose mean Kane energy is 1 eV or more lies 0.58 eV higher.", "The polarisations' onsets lie close together: their spread, from where one reaches 1 per μm to where all do, is 0.06 eV.", "Up to 12 eV, the mean ε₂, smoothed by 0.1 eV, has peaks of 1.9 at 7.1 eV and 4.4 at 9.2 eV.", "The remaining notes are on the crystal's structure and ground state.", "Its volume ends 7% smaller than in the measured structure from which it began. The calculation leaves out thermal and zero-point expansion."]}, "run_times": {"this_property": ["HSE06 single point with band energies (62 atoms, 12 k-points, bands at 6 k-points): 40 s on 16 vCPUs (AMD EPYC).", "r²SCAN+rVV10 single point with independent-particle optics (62 atoms, 36 k-points, 18-point k-mesh for the optics, 232 bands, k·p interpolation between the k-points): 46 s on 16 vCPUs (AMD EPYC).", "r²SCAN+rVV10 single point with independent-particle optics (62 atoms, 36 k-points, 1 k-point for the optics, 92 empty bands): 26 s on 16 vCPUs (AMD EPYC).", "Together these used 30 vCPU-minutes."]}}